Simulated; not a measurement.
{"formula": "BaSb2F12", "space_group": "P-1", "property": "point defect", "of": {"defect": "F vacancy", "site": ["F", "2i", 0.4593, 0.7797, 0.092]}, "method": {"name": "r²SCAN+rVV10 supercell at one k-point, searched from several starting structures in PBEsol, corrected for its size, and set against HSE06's band edges", "program": "VASP 6.6.1, with our DFT code for the band edges and the permittivity, and pydefect 0.10.1 for the correction", "known_error": "Seven anion vacancies' levels were 0.6 eV from measured ones on average; formation energies were 0.5 eV off for Schottky and Frenkel pairs, nearly all in halides, and a like calculation of neutral oxygen vacancies was 0.8 eV off."}, "notes": ["The remaining notes are on the crystal's structure and ground state.", "The gap of a halide in r²SCAN+rVV10 is typically 25 to 35% too narrow, by our tests."], "caution": "Some of these results are doubtful; see the notes after them.", "values": {"host_band_gap_eV": 7.38, "stable_charges": [1, 0, -1], "further_charges_may_be_stable": true, "transition_levels": [{"charges": "+1/0", "above_valence_band_eV": 4.91, "below_conduction_band_eV": 2.48}, {"charges": "0/-1", "above_valence_band_eV": 5.5, "below_conduction_band_eV": 1.89}], "formation_energy_with_fermi_level_at_valence_band_top_eV": {"+1": -2.84, "0": 2.07, "-1": 7.57}, "formation_energy_with_fermi_level_in_mid_gap_eV": 0.85, "growth_for_these_energies": {"favours_the_defect": "most", "chemical_potentials_from_elements_at_0_K_eV": {"F": -2.68}, "in_equilibrium_with": ["solid BaSbF₇ (structure by analogy)", "solid SbF₃ from the Materials Project"]}, "opposite_growth": {"chemical_potentials_from_elements_at_0_K_eV": {"F": -1.09}, "in_equilibrium_with": ["F₂ gas at 1000 K and 1 bar"], "adds_to_formation_energy_eV": 1.59}, "unpaired_electrons": {"+1": 0, "0": 1, "-1": 0}, "capture_of_a_carrier": {"charge_before": 0, "captures": "hole", "zero_phonon_line_eV": 4.91, "relaxation_energy_eV": 2.33, "mean_phonon_energy_meV": 41, "huang_rhys_factor": 56.7, "classical_barrier_to_nonradiative_capture_eV": 0.72, "emission_peak_if_radiative_eV": 2.58, "emission_width_at_300_K_eV": 0.9}}, "structure": {"cell": {"a": 4.916, "b": 4.924, "c": 8.864, "alpha": 101.96, "beta": 91.98, "gamma": 96.94}, "sites": [["Ba", "1a", 0, 0, 0], ["Sb", "2i", 0.4023, 0.3105, 0.7181], ["F", "2i", 0.1253, 0.4637, 0.8501], ["F", "2i", 0.1724, 0.9657, 0.7027], ["F", "2i", 0.2405, 0.4017, 0.547], ["F", "2i", 0.3116, 0.8524, 0.3812], ["F", "2i", 0.3781, 0.336, 0.2176], ["F", "2i", 0.4593, 0.7797, 0.092]], "relaxed_in": "r²SCAN+rVV10", "starting_structure": "a calculated one from the Materials Project"}, "ground_state": {"method": "r²SCAN+rVV10", "program": "our DFT code", "energy_above_hull_meV_per_atom": 0, "magnetic_order": "none"}, "notes_on_the_results": {"notes": ["Charges from +1 to −1 were calculated, in a supercell of 60 atoms whose images lie 9.8 Å apart. There, at one mean-value k-point, away from Γ, VASP relaxed seven defect structures with PBEsol, and then, with r²SCAN+rVV10, the best at each charge that the defect held. A relaxation stops, often at its first step in the second functional, once it is predicted to gain under 4 meV more in the first or 8 meV in the second, and that gain is counted. One that runs out of steps may have up to 50 meV left. The size correction (after Kumagai and Oba) uses a static permittivity of 5.1 to 6.2 by axis. Of three sites it is on the one that is lowest at a charge of +1, by 0.10 and 0.39 eV in PBEsol. Its other charges were started only there, and on another site its levels may differ. Of the six sites that F has, only three were calculated.", "Aligned by the mean electrostatic potential, HSE06's valence-band top lies 1.13 eV below r²SCAN+rVV10's, and its conduction-band bottom 0.51 eV above r²SCAN+rVV10's, whose gap is 5.75 eV with the supercell's settings. These values leave out spin–orbit coupling, which hardly changes the ground state's gap. Unless it is said below, a deep level stays put while those edges move, so its depth changes by that edge's shift.", "At a charge of +1, its nearest Sb (at first 1.95 Å away) moves about 0.4 Å outwards. At a charge of 0, with one unpaired electron and 84% of the atoms' spin on one Sb and three F, its nearest Sb (at first 1.95 Å away) moves about 0.1 Å inwards. At a charge of −1, its nearest Sb (at first 1.95 Å away) moves about 0.45 Å inwards.", "At a charge of 0 the defect can capture a hole from the valence-band top, which frees 4.91 eV. The atoms then move, by 6.9 amu^½ Å in mass-weighted distance, and give 2.33 eV to phonons, so the emission peaks at 2.58 eV. Of that relaxation, 0.55 eV is the correction for the cell's size, mostly for the ions' polarisation beyond it. The motion and its forces are only those within the cell. By the forces that set off that motion, the phonons' mean energy is 41 meV, and so the Huang–Rhys factor is 57. That makes the band 0.73 eV wide at half its height in the cold, and 0.90 eV at 300 K. The two states' parabolas cross 0.72 eV up, which is the classical barrier to capture without light. Any error in HSE06's gap passes into these energies. Stiff modes rule the phonons' mean energy, so the Huang–Rhys factor is a lower bound. The hole is taken from its band's edge, though by this method it first traps itself in this crystal, by 1.55 eV, which would lower the zero-phonon line by as much. In our tests in GaN, this method's emission peaks were 0.15 to 0.9 eV too low.", "A separate search, for the crystal's doping limits or its neutral vacancies, which our DFT code relaxed from a learned potential's guesses, found this defect lower, with a formation energy at the valence-band top of 1.22 eV at a charge of 0 and 6.09 eV at −1, though perhaps on another site. So a stable charge or a level may be missing or wrong here.", "F₂ is taken as no richer than at 1000 K and 1 bar, and all else is at 0 K. With the Fermi level less than 2.84 eV above the valence-band top its energy is below zero, so it would form until it had pushed the Fermi level back.", "HSE06 often makes so wide a gap too narrow, by a few tenths of an eV or, in the widest, by over 2 eV, so levels may lie further from one edge or both than is given, and one just inside the true gap may be missed. The edges' error also passes into the formation energies of charged states, and of those with a shallow or localised carrier.", "The remaining notes are on the crystal's structure and ground state.", "The crystal's relaxation began in space group P1 with 15 atoms in the primitive cell, and ended within 0.03 Å of the higher symmetry of space group P-1."]}, "run_times": {"this_property": ["Our DFT code, r²SCAN single point (15 atoms, 48 k-points): 14 s on 4 vCPUs (AMD EPYC).", "Our DFT code, r²SCAN single point (15 atoms, 192 k-points): 14 s on 16 vCPUs (AMD EPYC).", "Our DFT code, r²SCAN single point with band energies, 2 runs (15 atoms): 9 s (96 k-points, bands at 4 k-points) and 17 s (48 k-points, bands at 184 k-points) on 16 vCPUs (AMD EPYC).", "Our DFT code, r²SCAN single point with band energies (15 atoms, 48 k-points, bands at 37 k-points): 22 s on 4 vCPUs (AMD EPYC).", "Our DFT code, HSE06 single point with band energies (15 atoms, 24 k-points, bands at 3 k-points): 69 s on 16 vCPUs (AMD EPYC).", "Our DFT code, r²SCAN DFPT Γ-point phonons, permittivity and Born charges with their ground state (15 atoms, 48 k-points, further k-points of its own for the field's response): 32 s on 16 vCPUs (AMD EPYC).", "pydefect, finite-size charge corrections, 8 runs: 1 to 3 s each on 4 vCPUs (AMD EPYC), summing to 16 s.", "Its runs, timed or not, include those on the perfect crystal, and any on an element, but not those behind its hull of competing phases."]}}